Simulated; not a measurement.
{"formula": "W3Te4", "space_group": "R-3", "property": "band gap", "method": {"name": "HSE06, without phonons or spin–orbit coupling, but for the values that name the coupling", "program": "dft", "known_error": "In our tests HSE06 closed several narrow gaps, of up to 0.3 eV, and an optical one of 0.75 eV. A zero can also be false where the real crystal has a lower symmetry."}, "notes": ["The calculation keeps the crystal's symmetry, so it could miss a gap that needs orbitals or charges to order, or atoms to pair.", "The change that spin–orbit coupling makes to the gap is from HSE06 made self-consistent with it.", "A gap that the coupling opens usually lies between inverted bands."], "structure": {"cell": {"a": 10.297, "c": 11.748}, "sites": [["W", "18f", 0.0145, 0.1561, 0.4032], ["Te", "6c", 0, 0, 0.2087], ["Te", "18f", 0.0035, 0.3695, 0.2535]], "relaxed_in": "r²SCAN+rVV10", "starting_structure": "a guess, made by putting other elements into another crystal's structure, and relaxing or resizing it with learned potentials"}, "values": {"band_gap_eV": 0.0, "band_gap_with_spin_orbit_eV": 0.05}, "ground_state": {"method": "r²SCAN+rVV10", "program": "dft", "energy_above_hull_meV_per_atom": 43, "band_gap_eV": 0.0, "band_gap_with_spin_orbit_eV": 0.0, "magnetic_order": "none"}, "notes_on_the_results": {"notes": ["The bands touch, cross or nearly do, so any gap is under 0.05 eV.", "The band edges aren't followed once the gap has closed, so how far the bands overlap or have crossed is unknown."]}, "run_times": {"this_property": ["HSE06 single point with band energies (14 atoms, 54 k-points, bands at 7 k-points): 75 s on 16 vCPUs (AMD EPYC).", "HSE06 single point (14 atoms, 54 k-points): 1.8 min on 16 vCPUs (AMD EPYC).", "HSE06+SOC single point with band energies, 4 runs (14 atoms, 54 k-points): from 12 min (bands at 3 k-points) to 23 min (bands at 15 k-points) on 16 vCPUs, summing to 77 min.", "Together these used 21 vCPU-hours."]}}